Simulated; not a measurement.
{"material": "amorphous Al₁O₁.₀₉N₀.₂₇ on SiGe", "family": "amorphous insulators on silicon, germanium and other cubic channels", "design": {"channel": "SiGe", "host": "Al", "guest": null, "share": 0.2, "nitrogen": 0.2}, "what": "one periodic stack of amorphous Al₁O₁.₀₉N₀.₂₇ and SiGe(001), with two interfaces", "formula": "Al64Ge44N20O82Si44", "method": "A stack is periodic, with two abrupt interfaces on SiGe(001), and has no native oxide, interlayer, hydrogen or fixed charge. The insulator has just enough extra anions to take the electrons of the faces' cut bonds. The channel is an unstrained, ordered cell of eight atoms, and not a random alloy. The insulator was melted and quenched between the faces by the learned potential PET-MAD, with every mass set to 25 u, under restraints that keep the channel whole, its back bonds free of anions, the anions apart and the film unpolarised. Then r²SCAN relaxed it for up to about eight steps at one k-point, with the channel's inner planes held, and lined up the two sides by the potentials at their atoms. The insulator's edges are medians over 6 cells of the glass alone, which PET-MAD quenched and r²SCAN relaxed. They are from PBE0 with 1/ε∞ of exact exchange, in one snapshot of PET-MAD's zero-point and 300 K vibrations. The channel's edges are HSE06's at r²SCAN's lattice, with the valence edge raised as spin–orbit coupling raises r²SCAN's. The code is our DFT code, but for the channel's lattice and spin–orbit shift and the glass's ε∞, which are VASP's.", "check_against_measurements": {"summary": "This method failed its check, against internal photoemission from one group on 12 channels and photoemission from seven groups on silicon. Between channels, a change in the insulator's conduction edge over the channel's valence edge was 0.68 eV off (root mean square), where 0.5 was allowed and predicting no change gives 0.70. A change of insulator was 0.69 eV off for electrons, against 0.64, and 0.87 for holes, against 0.92. Without silica, both were about twice as far off as predicting no change. Against internal photoemission, the conduction edges of insulators other than silica lay 0.5 eV too low on silicon, on average, and 0.5 eV too high on germanium. Barriers for holes were 0.7 eV too high on average, and Al₂O₃'s and HfO₂'s on silicon 0.9 to 2.3 eV too high. Nine of the alloy channels weren't compared, SiGe among them. The channel's gap, which the barrier for electrons subtracts, is unchecked, as are the density, the permittivity and the bonds.", "properties": {}}, "caveats": ["The potential feels no long-range field, and it sets where the ions near the interface end up, and so the interface's dipole. Melting eight pairs again in r²SCAN moved their mean barriers by up to 0.7 eV, and the standard errors leave that out.", "A stack has a gap if r²SCAN gives it over 0.3 eV at its one k-point. The others are averaged in, and the mean is unsound if they are the majority.", "By our own rule, a cell is partly crystallised if its cations' strongest Bragg peak is over half a perfect crystal's. Glassy ones have 0.15 to 0.4 of it, and some lie between.", "The hybrid's gaps of these glasses can miss those of real films by about 2 eV either way. Silica's is 9.9 eV against a measured 8.9 (Afanas'ev and Stesmans, 2000)."], "this_stack": {"electron_barrier_ev": 2.281, "hole_barrier_ev": 2.765, "r2scan_gap_at_one_k_point_ev": 0.343}, "mean_of_all_stacks": {"electron_barrier_ev": 2.068, "hole_barrier_ev": 2.974, "percent_with_a_gap": 70.0}, "partly_crystallised": false, "strongest_bragg_peak_of_the_cations": 0.184, "mean_atom_of_the_channel_faces": {"bonds_to_insulator_anions": 1.812, "bonds_to_insulator_cations": 0.125, "bonds_along_the_face": 0.0, "share_with_under_four_bonds": 0.188}, "largest_force_left_ev_angstrom": 0.106, "quench_ps": 13.8, "structure_from_learned_potential": {"lattice_angstrom": [[11.106, 0.0, 0.0], [0.0, 11.106, 0.0], [0.0, 0.0, 32.619]], "sites_fractional": [["Si", 0.9854, 0.0092, 0.4287], ["Ge", 0.2584, 0.2573, 0.4217], ["Si", 0.0377, 0.5202, 0.4395], ["Ge", 0.2131, 0.7347, 0.4226], ["Si", 0.5285, 0.0056, 0.4229], ["Ge", 0.7233, 0.2274, 0.4278], ["Si", 0.5077, 0.5299, 0.4335], ["Ge", 0.7234, 0.7403, 0.4251], ["Si", 0.1227, 0.3882, 0.386], ["Ge", 0.3873, 0.1223, 0.3834], ["Si", 0.1109, 0.8877, 0.3848], ["Ge", 0.3729, 0.6239, 0.3851], ["Si", 0.6128, 0.3829, 0.3891], ["Ge", 0.8751, 0.1325, 0.3829], ["Si", 0.6283, 0.8774, 0.3772], ["Ge", 0.8853, 0.616, 0.3922], ["Si", 0.0044, 0.2558, 0.3423], ["Ge", 0.2468, 0.0018, 0.3418], ["Si", 0.9991, 0.7468, 0.3439], ["Ge", 0.247, 0.5018, 0.3404], ["Si", 0.5054, 0.2555, 0.3417], ["Ge", 0.7538, 0.0056, 0.3386], ["Si", 0.4987, 0.749, 0.3406], ["Ge", 0.7485, 0.4999, 0.3449], ["Si", 0.1223, 0.125, 0.2979], ["Ge", 0.3778, 0.375, 0.2979], ["Si", 0.1223, 0.625, 0.2979], ["Ge", 0.3778, 0.875, 0.2979], ["Si", 0.6223, 0.125, 0.2979], ["Ge", 0.8778, 0.375, 0.2979], ["Si", 0.6223, 0.625, 0.2979], ["Ge", 0.8778, 0.875, 0.2979], ["Si", 0.0027, 0.0, 0.2554], ["Ge", 0.2472, 0.25, 0.2554], ["Si", 0.0027, 0.5, 0.2554], ["Ge", 0.2472, 0.75, 0.2554], ["Si", 0.5027, 0.0, 0.2554], ["Ge", 0.7472, 0.25, 0.2554], ["Si", 0.5027, 0.5, 0.2554], ["Ge", 0.7472, 0.75, 0.2554], ["Si", 0.1223, 0.375, 0.2128], ["Ge", 0.3778, 0.125, 0.2128], ["Si", 0.1223, 0.875, 0.2128], ["Ge", 0.3778, 0.625, 0.2128], ["Si", 0.6223, 0.375, 0.2128], ["Ge", 0.8778, 0.125, 0.2128], ["Si", 0.6223, 0.875, 0.2128], ["Ge", 0.8778, 0.625, 0.2128], ["Si", 0.0027, 0.25, 0.1702], ["Ge", 0.2472, 0.0, 0.1702], ["Si", 0.0027, 0.75, 0.1702], ["Ge", 0.2472, 0.5, 0.1702], ["Si", 0.5027, 0.25, 0.1702], ["Ge", 0.7472, 0.0, 0.1702], ["Si", 0.5027, 0.75, 0.1702], ["Ge", 0.7472, 0.5, 0.1702], ["Si", 0.1223, 0.125, 0.1277], ["Ge", 0.3778, 0.375, 0.1277], ["Si", 0.1223, 0.625, 0.1277], ["Ge", 0.3778, 0.875, 0.1277], ["Si", 0.6223, 0.125, 0.1277], ["Ge", 0.8778, 0.375, 0.1277], ["Si", 0.6223, 0.625, 0.1277], ["Ge", 0.8778, 0.875, 0.1277], ["Si", 0.0054, 0.9975, 0.0841], ["Ge", 0.2485, 0.252, 0.0843], ["Si", 0.0088, 0.4935, 0.0837], ["Ge", 0.2472, 0.7522, 0.085], ["Si", 0.5007, 0.9995, 0.0854], ["Ge", 0.7542, 0.2469, 0.0859], ["Si", 0.4995, 0.4989, 0.087], ["Ge", 0.759, 0.7416, 0.0853], ["Si", 0.1362, 0.3799, 0.0383], ["Ge", 0.3729, 0.1223, 0.0423], ["Si", 0.1258, 0.8737, 0.0406], ["Ge", 0.3793, 0.6261, 0.0448], ["Si", 0.6195, 0.3703, 0.0482], ["Ge", 0.8977, 0.137, 0.0418], ["Si", 0.6305, 0.8722, 0.0478], ["Ge", 0.8893, 0.6152, 0.0402], ["Si", 0.034, 0.2441, 0.9946], ["Ge", 0.2278, 0.0213, 0.9957], ["Si", 0.027, 0.7291, 0.998], ["Ge", 0.2502, 0.5299, 0.992], ["Si", 0.5204, 0.2321, 0.0055], ["Ge", 0.7387, 0.0224, 0.0089], ["Si", 0.5247, 0.7336, 0.0075], ["Ge", 0.72, 0.5128, 0.0049], ["N", 0.8518, 0.5278, 0.6712], ["Al", 0.9816, 0.428, 0.5314], ["N", 0.5878, 0.6552, 0.4448], ["O", 0.2021, 0.9041, 0.7237], ["Al", 0.7556, 0.0184, 0.8071], ["Al", 0.4563, 0.8623, 0.7752], ["O", 0.2768, 0.7888, 0.908], ["O", 0.5188, 0.7026, 0.8918], ["Al", 0.8538, 0.848, 0.7313], ["O", 0.6689, 0.2519, 0.5526], ["N", 0.6321, 0.6875, 0.669], ["O", 0.9367, 0.8019, 0.97], ["N", 0.6539, 0.9345, 0.84], ["O", 0.4616, 0.3147, 0.9704], ["Al", 0.4863, 0.6716, 0.649], ["O", 0.834, 0.3959, 0.5471], ["N", 0.9219, 0.6325, 0.8278], ["Al", 0.542, 0.5566, 0.8666], ["N", 0.0548, 0.2309, 0.8853], ["O", 0.4734, 0.6746, 0.5961], ["O", 0.6568, 0.2421, 0.8299], ["O", 0.1934, 0.1578, 0.5432], ["Al", 0.1928, 0.1394, 0.6676], ["Al", 0.6476, 0.2867, 0.8803], ["Al", 0.8557, 0.7436, 0.5653], ["Al", 0.1538, 0.5529, 0.7539], ["Al", 0.7623, 0.0911, 0.665], ["O", 0.4475, 0.1187, 0.8394], ["Al", 0.3438, 0.3135, 0.7299], ["O", 0.3507, 0.878, 0.5837], ["O", 0.7072, 0.8252, 0.4744], ["Al", 0.1124, 0.2514, 0.5773], ["O", 0.9939, 0.5194, 0.7477], ["Al", 0.2752, 0.7661, 0.7142], ["Al", 0.5307, 0.1828, 0.5653], ["O", 0.7594, 0.9748, 0.9524], ["Al", 0.0464, 0.7304, 0.6417], ["O", 0.0186, 0.5839, 0.5414], ["O", 0.5865, 0.0752, 0.6807], ["O", 0.621, 0.6349, 0.9912], ["O", 0.1915, 0.6291, 0.7061], ["O", 0.8002, 0.2366, 0.674], ["N", 0.6831, 0.6209, 0.8435], ["Al", 0.9109, 0.3953, 0.7705], ["Al", 0.2474, 0.0379, 0.7512], ["Al", 0.2988, 0.8906, 0.6342], ["O", 0.0034, 0.4328, 0.4767], ["O", 0.6173, 0.1079, 0.4422], ["O", 0.9511, 0.262, 0.7495], ["O", 0.4179, 0.2844, 0.6829], ["O", 0.3861, 0.0001, 0.7711], ["O", 0.7896, 0.2684, 0.4732], ["O", 0.9608, 0.3309, 0.9642], ["Al", 0.4592, 0.1453, 0.6581], ["O", 0.1405, 0.2166, 0.6267], ["O", 0.7343, 0.4443, 0.9573], ["Al", 0.8583, 0.3961, 0.9308], ["O", 0.8977, 0.5222, 0.8998], ["O", 0.6226, 0.3963, 0.6997], ["O", 0.8053, 0.7888, 0.8962], ["Al", 0.8264, 0.9072, 0.5023], ["Al", 0.5465, 0.1875, 0.7971], ["N", 0.6601, 0.4379, 0.6237], ["Al", 0.554, 0.0324, 0.8667], ["O", 0.4102, 0.5188, 0.6567], ["N", 0.2798, 0.4486, 0.7579], ["O", 0.5012, 0.2332, 0.6164], ["O", 0.894, 0.9271, 0.453], ["Al", 0.734, 0.5941, 0.6375], ["Al", 0.9177, 0.2405, 0.8558], ["O", 0.7539, 0.8594, 0.5522], ["N", 0.3057, 0.5178, 0.9391], ["Al", 0.9048, 0.6193, 0.7126], ["O", 0.8859, 0.0989, 0.8305], ["O", 0.9397, 0.7935, 0.5193], ["N", 0.7866, 0.701, 0.7474], ["O", 0.947, 0.3742, 0.8248], ["Al", 0.3565, 0.3926, 0.8033], ["Al", 0.4053, 0.3848, 0.9275], ["O", 0.4708, 0.9125, 0.4554], ["N", 0.9771, 0.7789, 0.6983], ["N", 0.2457, 0.2491, 0.4747], ["Al", 0.6349, 0.7002, 0.7234], ["O", 0.4886, 0.7612, 0.8151], ["Al", 0.4285, 0.6288, 0.7868], ["Al", 0.3313, 0.1938, 0.5185], ["Al", 0.8125, 0.23, 0.5245], ["Al", 0.6047, 0.4269, 0.7513], ["Al", 0.0639, 0.1711, 0.7355], ["O", 0.1606, 0.6556, 0.7944], ["O", 0.8061, 0.0345, 0.6195], ["Al", 0.6136, 0.7767, 0.8506], ["N", 0.6116, 0.1173, 0.99], ["O", 0.265, 0.2891, 0.8322], ["O", 0.4241, 0.5233, 0.8289], ["Al", 0.0729, 0.9121, 0.6905], ["O", 0.4261, 0.3029, 0.5401], ["O", 0.1041, 0.0682, 0.777], ["O", 0.5834, 0.0236, 0.5785], ["Al", 0.6126, 0.0407, 0.9412], ["Al", 0.7414, 0.0029, 0.574], ["Al", 0.1475, 0.8781, 0.8854], ["O", 0.9339, 0.7467, 0.6089], ["O", 0.5539, 0.5839, 0.7552], ["Al", 0.6881, 0.4093, 0.569], ["Al", 0.0698, 0.706, 0.5108], ["O", 0.9888, 0.2445, 0.5319], ["O", 0.7358, 0.6433, 0.5817], ["O", 0.4316, 0.0795, 0.5307], ["Al", 0.4339, 0.4562, 0.5261], ["O", 0.5389, 0.4104, 0.8926], ["O", 0.1965, 0.7238, 0.5435], ["Al", 0.7624, 0.3853, 0.6685], ["N", 0.117, 0.1312, 0.9725], ["Al", 0.2726, 0.6, 0.6594], ["O", 0.506, 0.9497, 0.9117], ["Al", 0.4306, 0.8066, 0.9203], ["Al", 0.7809, 0.6084, 0.7953], ["Al", 0.1763, 0.3367, 0.8775], ["O", 0.0621, 0.0886, 0.4602], ["O", 0.0787, 0.884, 0.8327], ["O", 0.7788, 0.9724, 0.7061], ["O", 0.804, 0.297, 0.8919], ["O", 0.4515, 0.8011, 0.9725], ["Al", 0.3552, 0.7217, 0.5578], ["O", 0.5771, 0.8535, 0.7396], ["Al", 0.0608, 0.7224, 0.8274], ["Al", 0.0967, 0.1021, 0.916], ["O", 0.8745, 0.9327, 0.7792], ["Al", 0.1026, 0.1885, 0.4975], ["O", 0.4372, 0.4728, 0.4719], ["O", 0.7584, 0.4546, 0.7732], ["O", 0.8101, 0.0625, 0.5273], ["Al", 0.4701, 0.9376, 0.5529], ["N", 0.1111, 0.6501, 0.4568], ["O", 0.3083, 0.2751, 0.9045], ["O", 0.1278, 0.6445, 0.971], ["Al", 0.9893, 0.5018, 0.8548], ["O", 0.0537, 0.0689, 0.691], ["O", 0.1372, 0.4905, 0.8765], ["N", 0.4787, 0.3166, 0.7714], ["O", 0.1399, 0.8674, 0.6435], ["O", 0.5791, 0.5071, 0.5423], ["Al", 0.5195, 0.3889, 0.6535], ["O", 0.3644, 0.7425, 0.7559], ["O", 0.3247, 0.549, 0.5514], ["O", 0.0905, 0.718, 0.8827], ["Al", 0.6309, 0.9961, 0.7245], ["Al", 0.1658, 0.5619, 0.568], ["O", 0.0201, 0.9574, 0.9118], ["O", 0.6447, 0.0814, 0.7706], ["Al", 0.824, 0.6496, 0.8749], ["Al", 0.3123, 0.1599, 0.8638], ["N", 0.23, 0.1868, 0.7226], ["O", 0.6061, 0.1469, 0.9021], ["N", 0.4968, 0.779, 0.5292], ["Al", 0.1945, 0.629, 0.9126], ["N", 0.3505, 0.7575, 0.6646], ["Al", 0.8807, 0.8834, 0.9291], ["O", 0.3264, 0.0461, 0.6535], ["O", 0.157, 0.6129, 0.6224], ["Al", 0.9966, 0.9971, 0.8075], ["Al", 0.5488, 0.7895, 0.4774], ["O", 0.1161, 0.4051, 0.5659], ["Al", 0.5895, 0.6611, 0.5599], ["O", 0.2236, 0.0374, 0.885]]}, "structure_after_r2scan": {"lattice_angstrom": [[11.106, 0.0, 0.0], [0.0, 11.106, 0.0], [0.0, 0.0, 32.619]], "sites_fractional": [["Si", 0.9796, 0.011, 0.4261], ["Ge", 0.2531, 0.2586, 0.4203], ["Si", 0.0319, 0.5167, 0.4365], ["Ge", 0.203, 0.7284, 0.418], ["Si", 0.5237, 0.006, 0.4204], ["Ge", 0.7174, 0.228, 0.4251], ["Si", 0.5029, 0.5295, 0.4308], ["Ge", 0.7177, 0.7392, 0.4226], ["Si", 0.1191, 0.3875, 0.3842], ["Ge", 0.3828, 0.1239, 0.3823], ["Si", 0.109, 0.8906, 0.384], ["Ge", 0.3683, 0.6243, 0.3831], ["Si", 0.6098, 0.3832, 0.3879], ["Ge", 0.8689, 0.1339, 0.3812], ["Si", 0.6258, 0.8768, 0.3758], ["Ge", 0.8795, 0.6152, 0.3919], ["Si", 0.0016, 0.2541, 0.3411], ["Ge", 0.246, 0.0006, 0.3408], ["Si", 0.9979, 0.7447, 0.3437], ["Ge", 0.245, 0.4992, 0.3389], ["Si", 0.5038, 0.2546, 0.3409], ["Ge", 0.7517, 0.0036, 0.3376], ["Si", 0.4971, 0.7488, 0.3394], ["Ge", 0.7466, 0.4989, 0.3439], ["Si", 0.1223, 0.125, 0.2979], ["Ge", 0.3778, 0.375, 0.2979], ["Si", 0.1223, 0.625, 0.2979], ["Ge", 0.3778, 0.875, 0.2979], ["Si", 0.6223, 0.125, 0.2979], ["Ge", 0.8778, 0.375, 0.2979], ["Si", 0.6223, 0.625, 0.2979], ["Ge", 0.8778, 0.875, 0.2979], ["Si", 0.0027, 0.0, 0.2554], ["Ge", 0.2472, 0.25, 0.2554], ["Si", 0.0027, 0.5, 0.2554], ["Ge", 0.2472, 0.75, 0.2554], ["Si", 0.5027, 0.0, 0.2554], ["Ge", 0.7472, 0.25, 0.2554], ["Si", 0.5027, 0.5, 0.2554], ["Ge", 0.7472, 0.75, 0.2554], ["Si", 0.1223, 0.375, 0.2128], ["Ge", 0.3778, 0.125, 0.2128], ["Si", 0.1223, 0.875, 0.2128], ["Ge", 0.3778, 0.625, 0.2128], ["Si", 0.6223, 0.375, 0.2128], ["Ge", 0.8778, 0.125, 0.2128], ["Si", 0.6223, 0.875, 0.2128], ["Ge", 0.8778, 0.625, 0.2128], ["Si", 0.0027, 0.25, 0.1702], ["Ge", 0.2472, 0.0, 0.1702], ["Si", 0.0027, 0.75, 0.1702], ["Ge", 0.2472, 0.5, 0.1702], ["Si", 0.5027, 0.25, 0.1702], ["Ge", 0.7472, 0.0, 0.1702], ["Si", 0.5027, 0.75, 0.1702], ["Ge", 0.7472, 0.5, 0.1702], ["Si", 0.1223, 0.125, 0.1277], ["Ge", 0.3778, 0.375, 0.1277], ["Si", 0.1223, 0.625, 0.1277], ["Ge", 0.3778, 0.875, 0.1277], ["Si", 0.6223, 0.125, 0.1277], ["Ge", 0.8778, 0.375, 0.1277], ["Si", 0.6223, 0.625, 0.1277], ["Ge", 0.8778, 0.875, 0.1277], ["Si", 0.0024, 0.0009, 0.0835], ["Ge", 0.2447, 0.2544, 0.0842], ["Si", 0.0072, 0.4939, 0.0835], ["Ge", 0.2498, 0.7494, 0.085], ["Si", 0.5021, 0.9975, 0.0852], ["Ge", 0.7534, 0.2476, 0.0857], ["Si", 0.4987, 0.4982, 0.0863], ["Ge", 0.758, 0.7421, 0.0849], ["Si", 0.1329, 0.3804, 0.0369], ["Ge", 0.3795, 0.1279, 0.0425], ["Si", 0.1213, 0.8663, 0.0409], ["Ge", 0.3804, 0.6252, 0.0428], ["Si", 0.6196, 0.3698, 0.047], ["Ge", 0.893, 0.1379, 0.0396], ["Si", 0.6302, 0.8706, 0.046], ["Ge", 0.8863, 0.6132, 0.0394], ["Si", 0.0299, 0.2454, 0.9936], ["Ge", 0.21, 0.0373, 0.0065], ["Si", 0.0244, 0.7244, 0.9968], ["Ge", 0.2498, 0.5264, 0.9903], ["Si", 0.5246, 0.2335, 0.0028], ["Ge", 0.7365, 0.02, 0.0071], ["Si", 0.5268, 0.7317, 0.0054], ["Ge", 0.7192, 0.5097, 0.0031], ["N", 0.8455, 0.5226, 0.6669], ["Al", 0.9745, 0.424, 0.5282], ["N", 0.5829, 0.6548, 0.442], ["O", 0.1973, 0.8966, 0.7198], ["Al", 0.7522, 0.0137, 0.804], ["Al", 0.4535, 0.8566, 0.7707], ["O", 0.2746, 0.7847, 0.9065], ["O", 0.5149, 0.6979, 0.8881], ["Al", 0.8501, 0.8415, 0.7278], ["O", 0.6609, 0.2501, 0.5489], ["N", 0.6254, 0.6824, 0.6652], ["O", 0.9365, 0.7971, 0.968], ["N", 0.6523, 0.9296, 0.8373], ["O", 0.464, 0.3119, 0.9674], ["Al", 0.4789, 0.6648, 0.6454], ["O", 0.8247, 0.3969, 0.5427], ["N", 0.9194, 0.6255, 0.8249], ["Al", 0.5397, 0.5517, 0.8631], ["N", 0.0543, 0.2228, 0.8832], ["O", 0.4649, 0.6699, 0.5926], ["O", 0.6522, 0.2283, 0.8274], ["O", 0.1835, 0.1557, 0.5405], ["Al", 0.188, 0.1345, 0.6646], ["Al", 0.6456, 0.2795, 0.8772], ["Al", 0.8457, 0.7433, 0.5622], ["Al", 0.1492, 0.5444, 0.7508], ["Al", 0.7584, 0.0859, 0.6616], ["O", 0.443, 0.1101, 0.8368], ["Al", 0.3378, 0.3054, 0.727], ["O", 0.3439, 0.8747, 0.5808], ["O", 0.7011, 0.8263, 0.4713], ["Al", 0.1036, 0.2482, 0.5752], ["O", 0.9889, 0.5115, 0.7442], ["Al", 0.2687, 0.7569, 0.7112], ["Al", 0.5229, 0.1804, 0.5621], ["O", 0.7586, 0.9707, 0.9505], ["Al", 0.0402, 0.727, 0.6377], ["O", 0.0148, 0.5791, 0.5364], ["O", 0.5826, 0.0694, 0.6768], ["O", 0.6222, 0.6327, 0.9886], ["O", 0.186, 0.6199, 0.7027], ["O", 0.7951, 0.2319, 0.67], ["N", 0.6803, 0.6174, 0.8398], ["Al", 0.9074, 0.3876, 0.7676], ["Al", 0.2433, 0.0303, 0.7474], ["Al", 0.2926, 0.8853, 0.6314], ["O", 0.9997, 0.4269, 0.4732], ["O", 0.6136, 0.1073, 0.4394], ["O", 0.9464, 0.254, 0.7467], ["O", 0.4123, 0.2778, 0.68], ["O", 0.3835, 0.9944, 0.7664], ["O", 0.7858, 0.2677, 0.4702], ["O", 0.9599, 0.3266, 0.9608], ["Al", 0.4543, 0.1401, 0.6548], ["O", 0.1355, 0.2151, 0.6244], ["O", 0.733, 0.4381, 0.9559], ["Al", 0.8548, 0.3907, 0.928], ["O", 0.893, 0.5157, 0.8966], ["O", 0.6172, 0.3901, 0.6962], ["O", 0.8069, 0.7823, 0.894], ["Al", 0.8201, 0.9068, 0.4994], ["Al", 0.5412, 0.1787, 0.7938], ["N", 0.6533, 0.4338, 0.6201], ["Al", 0.5528, 0.0276, 0.8642], ["O", 0.4027, 0.5125, 0.6526], ["N", 0.273, 0.4383, 0.7548], ["O", 0.494, 0.2297, 0.6132], ["O", 0.8909, 0.927, 0.4507], ["Al", 0.7269, 0.5888, 0.6338], ["Al", 0.9173, 0.2328, 0.8534], ["O", 0.7459, 0.8592, 0.5489], ["N", 0.3032, 0.5135, 0.937], ["Al", 0.901, 0.612, 0.7086], ["O", 0.8842, 0.0923, 0.8275], ["O", 0.9304, 0.7899, 0.516], ["N", 0.7839, 0.6933, 0.7436], ["O", 0.9453, 0.3665, 0.8221], ["Al", 0.3522, 0.3863, 0.8001], ["Al", 0.4034, 0.3806, 0.925], ["O", 0.4648, 0.9124, 0.4525], ["N", 0.9716, 0.7727, 0.6938], ["N", 0.2388, 0.2518, 0.473], ["Al", 0.6317, 0.6928, 0.7195], ["O", 0.4864, 0.7574, 0.8112], ["Al", 0.4289, 0.6245, 0.7834], ["Al", 0.3223, 0.1921, 0.5167], ["Al", 0.8047, 0.2288, 0.5216], ["Al", 0.6004, 0.419, 0.7479], ["Al", 0.0591, 0.1633, 0.7326], ["O", 0.1558, 0.6514, 0.7902], ["O", 0.8016, 0.0321, 0.6155], ["Al", 0.6097, 0.7728, 0.8468], ["N", 0.6092, 0.1135, 0.9878], ["O", 0.2634, 0.2831, 0.8303], ["O", 0.4221, 0.5184, 0.8252], ["Al", 0.0677, 0.9064, 0.6867], ["O", 0.419, 0.3011, 0.5371], ["O", 0.1004, 0.0585, 0.7735], ["O", 0.5764, 0.0218, 0.575], ["Al", 0.611, 0.0356, 0.9391], ["Al", 0.734, 0.0027, 0.5706], ["Al", 0.145, 0.8717, 0.8831], ["O", 0.9299, 0.7412, 0.6042], ["O", 0.5517, 0.5768, 0.7517], ["Al", 0.6801, 0.4076, 0.5653], ["Al", 0.062, 0.7054, 0.5079], ["O", 0.9794, 0.243, 0.5294], ["O", 0.7271, 0.642, 0.5782], ["O", 0.4218, 0.0769, 0.5281], ["Al", 0.4263, 0.4537, 0.5227], ["O", 0.5368, 0.405, 0.889], ["O", 0.19, 0.7233, 0.5396], ["Al", 0.7561, 0.3804, 0.6646], ["N", 0.117, 0.1298, 0.972], ["Al", 0.2653, 0.5935, 0.6557], ["O", 0.504, 0.9447, 0.9094], ["Al", 0.4296, 0.8011, 0.9178], ["Al", 0.779, 0.6017, 0.7918], ["Al", 0.1743, 0.3306, 0.8755], ["O", 0.0568, 0.0952, 0.456], ["O", 0.0758, 0.8783, 0.8306], ["O", 0.7755, 0.9661, 0.702], ["O", 0.8018, 0.2905, 0.8889], ["O", 0.4522, 0.7961, 0.9699], ["Al", 0.3473, 0.7192, 0.5547], ["O", 0.5743, 0.8465, 0.7354], ["Al", 0.0584, 0.7161, 0.8246], ["Al", 0.0959, 0.0955, 0.9145], ["O", 0.8707, 0.9259, 0.7759], ["Al", 0.095, 0.191, 0.4948], ["O", 0.4307, 0.4709, 0.4685], ["O", 0.7548, 0.4467, 0.7703], ["O", 0.8027, 0.0616, 0.5238], ["Al", 0.4624, 0.9352, 0.5501], ["N", 0.1038, 0.6485, 0.4532], ["O", 0.307, 0.2689, 0.9026], ["O", 0.1268, 0.6416, 0.9701], ["Al", 0.9863, 0.4948, 0.8521], ["O", 0.0488, 0.0627, 0.6877], ["O", 0.134, 0.4838, 0.874], ["N", 0.4747, 0.309, 0.7683], ["O", 0.1336, 0.8639, 0.6393], ["O", 0.5716, 0.5052, 0.5383], ["Al", 0.5134, 0.3824, 0.65], ["O", 0.3627, 0.7352, 0.7519], ["O", 0.3163, 0.5463, 0.547], ["O", 0.0905, 0.7115, 0.8798], ["Al", 0.6273, 0.9898, 0.7205], ["Al", 0.1585, 0.5576, 0.5641], ["O", 0.0191, 0.9515, 0.9106], ["O", 0.6412, 0.074, 0.7669], ["Al", 0.8209, 0.6443, 0.8716], ["Al", 0.3101, 0.1537, 0.862], ["N", 0.2247, 0.1791, 0.7194], ["O", 0.6031, 0.1418, 0.9], ["N", 0.4885, 0.777, 0.526], ["Al", 0.193, 0.6245, 0.9106], ["N", 0.3424, 0.7501, 0.661], ["Al", 0.8789, 0.8777, 0.9273], ["O", 0.321, 0.0408, 0.6503], ["O", 0.1504, 0.609, 0.6185], ["Al", 0.9931, 0.9896, 0.8045], ["Al", 0.5431, 0.7896, 0.4745], ["O", 0.1086, 0.4012, 0.5628], ["Al", 0.5808, 0.6587, 0.5565], ["O", 0.2231, 0.0309, 0.8841]]}, "definitions": "The barrier for holes is the channel's valence edge less the insulator's, and that for electrons is the insulator's conduction edge less the channel's. By our own rule, the glass's valence edge passes over one filled level for every 20 anions, which in oxides usually puts it 0.2 to 0.7 eV under the highest, and with nitrogen can put it further. Its conduction edge passes over up to as many empty levels that are spread over fewer than ten atoms.", "run_times": ["r²SCAN and HSE06 on the channel's crystal in our DFT code (8 atoms): 40 s on 16 vCPUs (AMD EPYC).", "melt, quench and vibrations of the glass with PET-MAD, 6 runs (130 atoms): 1,934 to 3,005 s each on 4 vCPUs (AMD EPYC).", "r²SCAN relaxation of the glass in our DFT code, 6 runs (130 atoms): 76 to 394 s each on 16 vCPUs (AMD EPYC, Intel Xeon).", "levels of the glass in our DFT code, once with HSE06 and twice with dielectric-dependent PBE0, 6 runs (130 atoms): 138 to 437 s each on 16 vCPUs (AMD EPYC, Intel Xeon).", "melt and quench of the insulator on the channel with PET-MAD, 10 runs (254 atoms): 890 to 4,679 s each on 16 vCPUs (AMD EPYC, Intel Xeon).", "r²SCAN relaxation of the stack in our DFT code, 10 runs (254 atoms): 188 to 488 s each on 16 vCPUs (Intel Xeon)."]}